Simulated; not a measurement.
{"formula": "C4H7Cl3O", "space_group": "P2_1/c", "property": "electric field gradients and quadrupole couplings", "method": {"name": "r²SCAN+rVV10", "program": "dft", "known_error": "In our tests on 74 crystals, 83 quadrupole couplings of various elements lay typically 10% from the measured ones, and within 25% four times in five, though small ones can be far off."}, "notes": ["The gradients are for atoms at rest. Vzz is the tensor's principal value of largest size. A coupling is the size of eQVzz/h, for the isotope's tabulated quadrupole moment Q (Stone, IAEA, INDC(NDS)-0833, 2021). A site's number counts its element's sites in the structure's order.", "Our tests had no ²H. Where water or a CH₃, NH₃ or NH₄ group turns, a measured coupling is an average, and can be far smaller.", "The remaining notes are on the crystal's structure and ground state.", "In a crystal of molecules, the gap in r²SCAN+rVV10 was typically 35 to 45% narrower than by G₀W₀ in our tests."], "caution": "Some of these results are doubtful; see the notes after them.", "structure": {"cell": {"a": 5.769, "b": 13.119, "c": 11.258, "beta": 119.79}, "sites": [["C", "4e", 0.1204, 0.1874, 0.0557], ["C", "4e", 0.1005, 0.0117, 0.7701], ["C", "4e", 0.1381, 0.5094, 0.8716], ["C", "4e", 0.3699, 0.0116, 0.7804], ["H", "4e", 0.1073, 0.1049, 0.0479], ["H", "4e", 0.1277, 0.5722, 0.9328], ["H", "4e", 0.1364, 0.0615, 0.4224], ["H", "4e", 0.322, 0.5143, 0.8674], ["H", "4e", 0.3891, 0.5569, 0.2302], ["H", "4e", 0.387, 0.0769, 0.7249], ["H", "4e", 0.5292, 0.014, 0.8867], ["O", "4e", 0.0752, 0.0127, 0.8714], ["Cl", "4e", 0.1402, 0.2236, 0.212], ["Cl", "4e", 0.1707, 0.7381, 0.5856], ["Cl", "4e", 0.4099, 0.2271, 0.0517]], "relaxed_in": "r²SCAN+rVV10", "starting_structure": "a measured one from the Crystallography Open Database"}, "values": {"sites": {"C1": {"Vzz_1e21_V_per_m2": -4.51, "asymmetry": 0.01}, "C2": {"Vzz_1e21_V_per_m2": 5.6, "asymmetry": 0.16}, "C3": {"Vzz_1e21_V_per_m2": -0.51, "asymmetry": 0.87}, "C4": {"Vzz_1e21_V_per_m2": -0.72, "asymmetry": 0.58}, "H1": {"Vzz_1e21_V_per_m2": 2.55, "asymmetry": 0.03, "isotope": "2H", "quadrupole_coupling_size_MHz": 0.176, "highest_NQR_line_MHz": 0.134}, "H2": {"Vzz_1e21_V_per_m2": 2.77, "asymmetry": 0.03, "isotope": "2H", "quadrupole_coupling_size_MHz": 0.192, "highest_NQR_line_MHz": 0.145}, "H3": {"Vzz_1e21_V_per_m2": 2.77, "asymmetry": 0.03, "isotope": "2H", "quadrupole_coupling_size_MHz": 0.191, "highest_NQR_line_MHz": 0.145}, "H4": {"Vzz_1e21_V_per_m2": 2.85, "asymmetry": 0.02, "isotope": "2H", "quadrupole_coupling_size_MHz": 0.197, "highest_NQR_line_MHz": 0.149}, "H5": {"Vzz_1e21_V_per_m2": 2.78, "asymmetry": 0.03, "isotope": "2H", "quadrupole_coupling_size_MHz": 0.192, "highest_NQR_line_MHz": 0.145}, "H6": {"Vzz_1e21_V_per_m2": 2.78, "asymmetry": 0.03, "isotope": "2H", "quadrupole_coupling_size_MHz": 0.192, "highest_NQR_line_MHz": 0.146}, "H7": {"Vzz_1e21_V_per_m2": 2.73, "asymmetry": 0.02, "isotope": "2H", "quadrupole_coupling_size_MHz": 0.189, "highest_NQR_line_MHz": 0.142}, "O": {"Vzz_1e21_V_per_m2": -18.5, "asymmetry": 0.29, "isotope": "17O", "quadrupole_coupling_size_MHz": 11.4, "highest_NQR_line_MHz": 3.38}, "Cl1": {"Vzz_1e21_V_per_m2": 37.8, "asymmetry": 0.03, "Vzz_axis": "towards a neighbouring C", "isotope": "35Cl", "quadrupole_coupling_size_MHz": 74.8, "highest_NQR_line_MHz": 37.4}, "Cl2": {"Vzz_1e21_V_per_m2": 37.9, "asymmetry": 0.0, "Vzz_axis": "towards a neighbouring C", "isotope": "35Cl", "quadrupole_coupling_size_MHz": 74.9, "highest_NQR_line_MHz": 37.4}, "Cl3": {"Vzz_1e21_V_per_m2": 38.0, "asymmetry": 0.02, "Vzz_axis": "towards a neighbouring C", "isotope": "35Cl", "quadrupole_coupling_size_MHz": 75.1, "highest_NQR_line_MHz": 37.5}}}, "ground_state": {"method": "r²SCAN+rVV10", "program": "dft", "energy_above_hull_meV_per_atom": 195, "magnetic_order": "none"}, "notes_on_the_results": {"notes": ["By Löwdin's projections, Cl1's p orbital along the axis of Vzz holds 1.24 electrons, and the two across it 1.94 each on average; Cl2's p orbital along the axis of Vzz holds 1.24 electrons, and the two across it 1.94 each on average; Cl3's p orbital along the axis of Vzz holds 1.24 electrons, and the two across it 1.94 each on average. These counts move charge from anions to cations, so they compare only between sites with like neighbours, and to about 0.03 electron. In our tests such counts followed large changes of a gradient, but not always those of about 10%.", "Where the asymmetry is near 1, Vzz's sign and axis say little.", "The remaining notes are on the crystal's structure and ground state.", "Its volume ends 8% smaller than in the measured structure from which it began. The calculation leaves out thermal and zero-point expansion."]}, "run_times": {"this_property": ["r²SCAN+rVV10 single point with electric field gradients (60 atoms, 60 k-points): 18 s on 16 vCPUs (AMD EPYC).", "r²SCAN+rVV10 single point (60 atoms, 60 k-points): 37 s on 16 vCPUs (Intel Xeon).", "Together these used 15 vCPU-minutes."]}}